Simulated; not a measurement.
{"material": "amorphous SiO₂/largely crystalline HfO₂ with an oxide layer of 75% Be and 25% Sr", "family": "dipole layers between amorphous silica and largely crystalline hafnia", "design": {"dopant": "Be", "codopant": "Sr", "share": 25}, "added_cations_1e14_per_cm2": {"Be": 5.44, "Sr": 1.81}, "method": "Learned potentials made this structure. NEP89 quenched the two films, and PET-MAD relaxed them, and then, with every mass set to 25 u, melted the middle of the stack at 5000 K, held it at 3200 K for 4.5 ps, cooled it to 1400 K in 9 ps and then to 100 K, and relaxed it. r²SCAN at 500 eV (PAW, Γ point, dipole correction) then relaxed it for up to 12 steps, towards 0.12 eV/Å. Atoms tagged 0 stayed where the potentials put them, and those tagged 2 moved as one body. The undoped stacks' and crystalline oxides' values were calculated beforehand in the DFT code, with the same PAW files. A threshold shift is the vacuum step of a blank, which is the same stack with a layer of HfO₂, less this stack's.", "check_against_measurements": "This method missed its check: for six elements, differences between mean shifts were 0.32 V off, where 0.25 was allowed and predicting no change gives 0.44. That supports a large change's direction, and not its size. The other quantities are unchecked. No measured shift was compared for Be. Measured with Sr alone, in other stacks: the most negative of five caps of unknown dose (Kirsch et al., Applied Physics Letters, 2008), whose shifts were 0.25 to 0.6 V in size (Sivasubramani et al., VLSI Symposium 2007).", "limits": "There is no silicon channel, gate metal or fixed charge, and the layer was put at the interface by hand. The potentials have no explicit long-range electrostatics. PET-MAD's energies favour large dipoles more than r²SCAN's do, so it probably exaggerates differences between layers. The slab's free faces can set its gap. The melt's height is fixed by an assumed volume for each oxide, which the added thickness mostly repeats.", "note": "This is one small glass. Its step scatters from glass to glass by 0.6 to 1.2 V, depending on the layer, so only the mean of many is a prediction. A state's shares are as the DFT code divides it among the atoms, and another division would give other shares.", "zero_of_the_shifts": "The blank only adds HfO₂ to HfO₂, which should shift nothing, yet its vacuum step lies 0.26 ± 0.05 V from that of the stack with no layer, for an unknown cause. So the zero of these shifts is unsure by about that much, and those from the blank were mostly more negative than the measured ones.", "threshold_shift_of_all_cells_V": {"mean": -0.321, "standard_error": 0.072, "cells": 128, "mean_from_the_stack_with_no_layer": -0.056}, "r2SCAN": {"vacuum_step_hafnia_less_silica_eV": -0.447, "slab_gap_eV": 4.24, "highest_filled_state_shares": {"O": 0.95, "Si": 0.0, "Hf": 0.04, "Be": 0.0, "Sr": 0.0}, "lowest_empty_state_shares": {"O": 0.41, "Si": 0.0, "Hf": 0.57, "Be": 0.01, "Sr": 0.0}, "threshold_shift_V": -0.469, "largest_force_left_eV_per_angstrom": 0.1, "dopants": {"Be": {"effective_coordination_number": 2.94, "oxygen_bond_angstrom": 1.537, "share_of_its_oxygens_on_Si": 0.75, "share_of_its_oxygens_on_Hf": 0.25}, "Sr": {"effective_coordination_number": 5.22, "oxygen_bond_angstrom": 2.586, "share_of_its_oxygens_on_Si": 0.93, "share_of_its_oxygens_on_Hf": 0.21}}, "Si_O_Si_bridges": 38, "oxygens_on_one_Si": 20, "O_O_bonds": 0}, "structure_from_the_learned_potentials": {"cell_angstrom": [10.5, 10.5, 29.0], "elements": "O O O O O O O O O O Si O O Si O Si O Si Si Si O O Si O Si Si O O O O O O O O O Si Si Si Si O O O O Si Si Si Si O O O O O O Si O Si Si Si O Si Si O O O Si O O O O O O O O O Hf O O Hf O O O O Hf Hf O Hf Hf O O O O O O O Hf Hf Hf O O O Hf O O O O Hf O O O O O Hf Hf O O O O Hf O O O Hf Hf O O Hf Hf O O O Hf O Hf O O Hf Hf O Hf O Hf O O O O Be Be O Be O Sr O Be O O Be O Sr Be O", "tags": "1111110101100110011011001100011111101000000011001010110101000101010000002122121222221111211211111221122111122212122222112121221122222111112122111111111111111111", "positions_angstrom": [[1.786, 5.115, 12.022], [1.733, 7.813, 11.231], [9.209, 9.894, 11.133], [1.126, 0.43, 10.638], [8.605, 7.287, 10.897], [0.118, 9.549, 15.309], [4.453, 9.65, 7.213], [0.741, 9.207, 17.904], [8.537, 1.467, 6.764], [7.58, 8.683, 12.806], [2.488, 6.53, 11.824], [7.376, 3.233, 5.452], [0.946, 4.693, 7.453], [2.933, 1.813, 13.321], [5.849, 0.212, 11.105], [6.876, 3.673, 9.375], [5.668, 2.308, 6.976], [4.718, 10.391, 12.253], [1.459, 2.147, 10.83], [7.638, 4.477, 6.492], [7.443, 4.809, 10.384], [6.985, 2.125, 9.845], [7.037, 1.801, 6.237], [3.736, 7.984, 9.272], [7.046, 10.471, 16.482], [10.27, 10.255, 9.965], [4.227, 7.091, 6.865], [0.634, 2.072, 7.045], [2.06, 8.692, 7.347], [10.059, 8.527, 13.074], [3.262, 6.957, 13.22], [3.888, 6.068, 10.934], [3.616, 0.285, 18.857], [2.831, 2.327, 11.697], [9.716, 5.114, 11.615], [10.15, 5.696, 7.477], [8.98, 8.456, 11.928], [1.544, 3.213, 7.783], [5.978, 0.838, 9.624], [6.539, 0.26, 5.86], [0.088, 8.867, 9.179], [5.784, 6.479, 8.842], [7.687, 3.846, 7.99], [4.573, 2.698, 8.102], [6.081, 7.945, 12.55], [4.808, 7.035, 10.009], [0.469, 8.68, 7.597], [9.09, 5.178, 6.352], [3.431, 9.915, 11.489], [5.279, 3.87, 9.017], [5.248, 9.162, 13.216], [10.352, 9.984, 6.821], [0.288, 2.755, 11.741], [0.635, 10.244, 16.643], [9.738, 0.863, 8.952], [2.652, 7.055, 14.776], [5.798, 6.813, 7.235], [8.854, 5.708, 10.466], [4.536, 1.378, 9.058], [9.944, 0.983, 7.351], [3.575, 8.362, 7.683], [5.785, 7.863, 10.983], [6.461, 5.6, 6.406], [3.115, 3.071, 14.358], [6.073, 9.755, 7.076], [5.537, 3.791, 15.504], [9.519, 5.755, 8.97], [6.605, 8.215, 6.924], [3.15, 3.108, 7.442], [6.627, 10.364, 8.492], [1.504, 2.949, 9.37], [10.481, 7.232, 7.08], [4.664, 1.329, 21.731], [1.125, 6.244, 18.348], [1.162, 8.05, 23.121], [1.159, 9.304, 21.538], [5.29, 7.922, 17.397], [6.411, 5.466, 22.02], [7.588, 10.455, 14.972], [1.164, 6.579, 21.733], [6.41, 4.091, 23.491], [8.158, 9.306, 21.538], [9.911, 5.468, 22.021], [4.664, 2.799, 23.122], [6.233, 5.311, 19.922], [9.166, 1.961, 18.416], [8.155, 5.939, 19.331], [6.104, 2.611, 19.551], [8.161, 6.582, 21.73], [1.071, 7.056, 14.69], [4.904, 5.129, 17.794], [1.165, 4.053, 21.541], [5.396, 10.453, 16.717], [10.158, 1.036, 16.933], [6.965, 4.595, 16.654], [1.047, 7.87, 19.271], [3.67, 3.966, 16.144], [2.913, 1.651, 23.548], [2.911, 4.092, 23.499], [2.173, 0.355, 16.691], [5.495, 1.056, 18.584], [9.907, 1.653, 23.548], [2.913, 6.903, 23.548], [7.756, 5.244, 15.067], [9.94, 5.162, 19.955], [1.31, 4.479, 19.318], [9.447, 7.7, 19.475], [6.411, 9.343, 23.496], [8.162, 1.334, 21.722], [4.662, 6.581, 21.729], [7.626, 9.206, 17.374], [9.909, 0.216, 22.021], [4.612, 3.856, 19.447], [6.41, 6.9, 23.548], [9.911, 6.902, 23.547], [4.668, 9.306, 21.536], [4.659, 4.054, 21.54], [2.911, 0.217, 22.021], [3.18, 8.079, 18.883], [9.322, 0.35, 19.638], [1.161, 1.329, 21.738], [4.919, 6.892, 19.061], [4.663, 8.05, 23.12], [3.153, 5.469, 19.902], [2.912, 9.344, 23.49], [8.162, 2.8, 23.117], [3.706, 9.244, 17.234], [6.463, 10.417, 19.874], [8.162, 4.058, 21.535], [6.416, 1.65, 23.545], [8.161, 8.051, 23.122], [9.91, 4.094, 23.492], [6.414, 0.214, 22.02], [8.284, 3.878, 18.062], [0.446, 2.588, 19.009], [8.056, 9.21, 19.432], [2.306, 1.841, 18.23], [6.738, 7.662, 19.672], [1.162, 2.802, 23.125], [2.042, 3.735, 17.426], [2.912, 5.464, 22.025], [9.906, 9.344, 23.493], [2.869, 2.867, 19.852], [7.106, 7.841, 15.253], [3.346, 5.732, 15.398], [7.4, 9.052, 14.408], [7.126, 6.474, 14.512], [6.197, 6.507, 13.233], [0.263, 8.276, 14.428], [7.364, 1.295, 17.389], [4.63, 4.622, 13.085], [7.448, 6.405, 17.507], [6.869, 7.785, 16.841], [3.14, 8.37, 15.592], [1.723, 0.877, 13.656], [2.208, 9.228, 11.208], [4.454, 1.15, 13.236], [9.987, 0.72, 13.555], [0.451, 4.347, 11.885], [4.228, 2.52, 17.655]]}, "structure_after_r2SCAN": {"cell_angstrom": [10.5, 10.5, 29.0], "elements": "O O O O O O O O O O Si O O Si O Si O Si Si Si O O Si O Si Si O O O O O O O O O Si Si Si Si O O O O Si Si Si Si O O O O O O Si O Si Si Si O Si Si O O O Si O O O O O O O O O Hf O O Hf O O O O Hf Hf O Hf Hf O O O O O O O Hf Hf Hf O O O Hf O O O O Hf O O O O O Hf Hf O O O O Hf O O O Hf Hf O O Hf Hf O O O Hf O Hf O O Hf Hf O Hf O Hf O O O O Be Be O Be O Sr O Be O O Be O Sr Be O", "tags": "1111110101100110011011001100011111101000000011001010110101000101010000002122121222221111211211111221122111122212122222112121221122222111112122111111111111111111", "positions_angstrom": [[1.796, 5.011, 12.0], [1.731, 7.697, 11.215], [9.293, 9.862, 11.176], [1.156, 0.446, 10.582], [8.599, 7.267, 10.824], [0.331, 9.331, 15.212], [4.453, 9.65, 7.213], [1.012, 9.001, 17.8], [8.537, 1.467, 6.764], [7.584, 8.61, 12.737], [2.508, 6.408, 11.777], [7.376, 3.233, 5.452], [0.946, 4.693, 7.453], [2.986, 1.731, 13.27], [5.871, 0.146, 11.075], [6.876, 3.673, 9.375], [5.668, 2.308, 6.976], [4.744, 10.281, 12.217], [1.479, 2.127, 10.82], [7.638, 4.477, 6.492], [7.445, 4.793, 10.388], [6.975, 2.129, 9.863], [7.037, 1.801, 6.237], [3.736, 7.984, 9.272], [7.271, 10.235, 16.387], [10.298, 10.263, 9.968], [4.227, 7.091, 6.865], [0.634, 2.072, 7.045], [2.06, 8.692, 7.347], [10.017, 8.31, 13.082], [3.366, 6.844, 13.118], [3.858, 5.961, 10.823], [3.863, 0.052, 18.735], [2.869, 2.287, 11.664], [9.718, 5.093, 11.613], [10.15, 5.696, 7.477], [8.997, 8.392, 11.887], [1.544, 3.213, 7.783], [5.978, 0.838, 9.624], [6.539, 0.26, 5.86], [0.088, 8.867, 9.179], [5.784, 6.479, 8.842], [7.687, 3.846, 7.99], [4.573, 2.698, 8.102], [6.091, 7.848, 12.56], [4.785, 6.997, 9.994], [0.469, 8.68, 7.597], [9.09, 5.178, 6.352], [3.454, 9.838, 11.432], [5.279, 3.87, 9.017], [5.237, 9.059, 13.197], [10.352, 9.984, 6.821], [0.302, 2.716, 11.734], [0.88, 10.024, 16.529], [9.738, 0.863, 8.952], [2.786, 6.877, 14.69], [5.798, 6.813, 7.235], [8.859, 5.686, 10.459], [4.536, 1.378, 9.058], [9.944, 0.983, 7.351], [3.575, 8.362, 7.683], [5.75, 7.776, 11.002], [6.461, 5.6, 6.406], [3.222, 2.973, 14.3], [6.073, 9.755, 7.076], [5.738, 3.582, 15.367], [9.519, 5.755, 8.97], [6.605, 8.215, 6.924], [3.15, 3.108, 7.442], [6.627, 10.364, 8.492], [1.504, 2.949, 9.37], [10.481, 7.232, 7.08], [4.924, 1.068, 21.594], [1.386, 6.029, 18.254], [1.422, 7.789, 22.984], [1.419, 9.043, 21.401], [5.519, 7.69, 17.289], [6.67, 5.204, 21.884], [7.843, 10.242, 14.888], [1.424, 6.317, 21.596], [6.67, 3.83, 23.354], [8.418, 9.045, 21.401], [10.171, 5.206, 21.884], [4.923, 2.537, 22.986], [6.484, 5.07, 19.78], [9.414, 1.726, 18.291], [8.412, 5.714, 19.193], [6.36, 2.377, 19.435], [8.421, 6.32, 21.594], [1.204, 6.844, 14.584], [5.152, 4.91, 17.648], [1.425, 3.792, 21.404], [5.629, 10.208, 16.6], [10.366, 0.803, 16.786], [7.188, 4.374, 16.517], [1.298, 7.65, 19.173], [3.902, 3.818, 16.059], [3.173, 1.39, 23.412], [3.171, 3.831, 23.362], [2.407, 0.15, 16.569], [5.752, 0.833, 18.468], [10.167, 1.391, 23.411], [3.173, 6.641, 23.412], [7.94, 5.032, 14.907], [10.182, 4.909, 19.812], [1.559, 4.242, 19.188], [9.701, 7.461, 19.341], [6.671, 9.081, 23.359], [8.422, 1.073, 21.586], [4.922, 6.32, 21.592], [7.859, 8.968, 17.261], [10.169, -0.045, 21.885], [4.871, 3.625, 19.316], [6.67, 6.638, 23.411], [10.171, 6.641, 23.41], [4.928, 9.044, 21.399], [4.919, 3.792, 21.403], [3.171, -0.045, 21.884], [3.43, 7.851, 18.793], [9.58, 0.112, 19.495], [1.42, 1.068, 21.601], [5.168, 6.664, 18.959], [4.923, 7.789, 22.984], [3.427, 5.229, 19.765], [3.172, 9.082, 23.353], [8.421, 2.539, 22.98], [3.933, 9.018, 17.152], [6.719, 10.179, 19.741], [8.422, 3.797, 21.398], [6.676, 1.388, 23.409], [8.421, 7.789, 22.985], [10.17, 3.832, 23.355], [6.674, -0.048, 21.883], [8.536, 3.638, 17.879], [0.696, 2.348, 18.851], [8.311, 8.972, 19.311], [2.573, 1.616, 18.105], [6.998, 7.425, 19.544], [1.421, 2.541, 22.988], [2.296, 3.534, 17.33], [3.172, 5.203, 21.889], [10.166, 9.082, 23.356], [3.123, 2.629, 19.73], [7.341, 7.626, 15.153], [3.542, 5.564, 15.251], [7.705, 8.828, 14.338], [7.301, 6.278, 14.385], [6.274, 6.387, 13.187], [0.365, 8.058, 14.352], [7.596, 1.061, 17.28], [4.692, 4.497, 12.971], [7.681, 6.176, 17.377], [7.098, 7.557, 16.737], [3.278, 8.167, 15.53], [1.773, 0.801, 13.604], [2.281, 9.068, 11.188], [4.491, 1.051, 13.178], [10.037, 0.676, 13.662], [0.442, 4.29, 11.877], [4.48, 2.3, 17.535]]}, "run_times": ["melt and quench of 2 cells with the learned potential PET-MAD, 64 runs (160 atoms): 2,404 to 5,234 s each on 4 vCPUs (AMD EPYC, Intel Xeon).", "r²SCAN relaxation, 128 runs (160 atoms): 104 to 851 s each on 16 vCPUs (AMD EPYC, Intel Xeon).", "HSE06 single point, 4 runs (160 atoms): 372 to 573 s each on 16 vCPUs (AMD EPYC, Intel Xeon)."]}